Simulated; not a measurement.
{"film": "amorphous Ga–Zn oxide (Ga:Zn = 5:1)", "defect": "one added H", "method": "Plane-wave PAW DFT in VASP 6.6.1, with the potentials In_d, Ga_d_GW, Zn, O and H, at 450 eV, in a periodic amorphous cell of about 72 metal atoms, made self-consistent at the one k-point (¼, ¼, ¼). Each run begins with a rough one in PBEsol, which in a charged cell gives a BRMIX warning, as it starts from neutral atoms. Every run is a single point at a structure that r²SCAN relaxed in our DFT code, in a cell that a learned potential had quenched. A defect's structure is a minimum from a search about one site. It needn't be the lowest there, nor its charge the stable one. The cell has one defect for about 100 O, and a uniform background cancels any charge. Its O are matched to the perfect film's by the least movement, which also names any vacant site, and a distance from the defect is from the nearest of that site and its H. r²SCAN and LAK are meta-GGAs, and HSE06 is a screened hybrid. A quadrupole coupling, as NMR sees it, is C_Q = eQV_zz/h, where V_zz is the largest principal value in size of the electric field gradient at the nucleus, with the atoms at rest and no spin. η is that tensor's asymmetry, from 0 to 1, and near 1 the sign of C_Q means little. Q is 2.85783 for ²H, −25.58 for ¹⁷O, 772 for ¹¹⁵In, 107 for ⁷¹Ga and 122 for ⁶⁷Zn, in mb (Pyykkö, Mol. Phys. 116, 1328, 2018), the last good to 8%. The cores are frozen, so their polarisation is left out. The atoms described are any H, any hydroxyl's O, the nearest metal to any H on metal and, where electrons are trapped, the nearby metal or pair of metals whose spheres gain most s electrons in r²SCAN. Beside an H, those must also match the metals that hold the electrons in our DFT code. If that leaves no O or no metal, the most changed one is added, which is that within 4 Å whose 1s level the defect moves most, up or down. In, Ga and Zn count as bonded to O within 2.65, 2.35 and 2.5 Å, and to H within 2.45, 2.2 and 2.25, and H to O within 1.3.", "film's_making": "The film is modelled by 8 cubic, periodic and stoichiometric cells of 174 atoms, with no surface and no hydrogen of their own. A learned potential cooled each from a melt, at 10 K/ps from 1,900 to 700 K, at no pressure. r²SCAN relaxed the cells to zero pressure, though a cube keeps a shear stress of about 1 GPa, and aged them: it put a vacancy (neutral, and +2) or a proton at each O, or a hydride beside each metal atom, relaxed, undid that and relaxed again, and kept any form that was over 0.04 eV lower with no O–O or metal–metal bond. A wider search can still find lower ones. A sputtered or ALD film isn't made so, and its structure may differ.", "known_errors": "Against PySCF's r²SCAN with all electrons in 11 small molecules, the gradients at In, Ga and Zn were on average 10 to 12% too small with the usual potentials, and 2 to 4% with semicore ones, which free the next s and p shells. With either they were about 4% too small at O, and 3% too large at H. In four cells of amorphous InGaZnO₄, semicore potentials raised In's by 10%, Ga's by 9% and Zn's by 4%. No value here is corrected for that. In five defects' cells with the usual potentials, a cutoff of 600 eV or four k-points moved an element's in r²SCAN by under 1% on average. No larger cell was tried, and no second code has repeated a film.", "lab_check": "Against seven measured couplings of Zn, Ga and O in crystalline oxides and hydroxides, r²SCAN's median miss was 20%, which misses our bar of 15%, LAK's 20% and HSE06's 18%. r²SCAN's were 20 to 26% too small at three Ga, 43% at the one Zn, and up to 17% too large at three O. With semicore potentials, which we tried afterwards, its median miss was 18%. We found none at In or H, or in a film.", "series": "Quadrupole couplings: added H atoms in amorphous Ga–Zn oxide (Ga:Zn = 5:1)", "cell": {"name": "cell 4, site 169", "atoms_with_no_defect": "Ga60 Zn12 O102", "side_Å": 12.78, "film's_density_g/cm³": 5.2}, "charge": "−1", "hydrogen_is": "H on metal", "atoms_within_4_Å_of_the_defect_or_described_below,_by_their_numbers_in_this_cell,_xyz_in_Å": "H 174: 0.00 0.00 0.00; Ga 11: 0.39 1.01 -1.11; Ga 46: -0.69 1.17 1.54; O 120: 0.77 0.34 2.25; O 169: -2.24 0.19 1.03; O 119: 1.17 -2.19 0.09; Ga 24: 1.70 -1.12 1.49; O 127: -0.55 2.48 0.20; O 160: 1.06 -0.30 -2.40; O 76: 2.87 -0.03 0.35; O 103: -0.83 1.52 -2.41; Ga 27: 1.91 -1.71 -1.57; O 95: 1.96 2.03 -1.22; Ga 37: -2.94 -1.56 1.54; Ga 30: -0.35 0.24 -3.66; O 87: 1.02 -1.91 3.12; Ga 20: 3.49 1.58 -0.25; O 115: -1.29 1.86 3.16", "about_this_form": ["The perfect film here is a lower form of the cell, to which the search for this defect led.", "This form came from a search for H on metal, which usually isn't the lowest at this charge: in r²SCAN a hydroxyl beside a metal–metal bond is often lower.", "The film doesn't go back once this defect is undone, so its changes include a lasting rearrangement."], "nuclei": [{"nucleus": "²H of atom 174", "is": "an H on metal", "neighbours_(and_how_many_O_each_metal_has)": "Ga at 1.55 Å (4 O), Ga at 2.05 Å (4 O); nearest O at 2.40 and 2.47 Å", "C_Q_MHz": {"r²SCAN": 0.074, "LAK": 0.077, "HSE06": 0.074}, "η": {"r²SCAN": 0.27, "LAK": 0.27, "HSE06": 0.28}}, {"nucleus": "¹⁷O of atom 87", "is": "the most changed O within 4 Å", "neighbours_(and_how_many_O_each_metal_has)": "Ga at 1.88 Å (5 O), Ga at 1.88 Å (5 O), Ga at 1.93 Å (5 O)", "from_the_defect_Å": 3.79, "in_the_perfect_film": "Ga at 1.78 Å (4 O), Ga at 1.83 Å (5 O)", "moved_from_there_Å": 0.64, "in_the_perfect_film_in_r²SCAN": {"C_Q_MHz": 4.99, "η": 0.75}, "C_Q_MHz": {"r²SCAN": 4.42, "LAK": 4.13, "HSE06": 4.53}, "η": {"r²SCAN": 0.36, "LAK": 0.36, "HSE06": 0.37}}, {"nucleus": "⁷¹Ga of atom 11", "is": "the nearest metal to an H on metal", "neighbours": "O at 1.86, 1.87, 1.96 and 2.18 Å; H at 1.55 Å; nearest metal Ga at 2.77 Å", "from_the_defect_Å": 1.55, "in_the_perfect_film": "O at 1.81, 1.84, 1.85 and 1.86 Å; nearest metal Ga at 2.74 Å", "moved_from_there_Å": 0.27, "in_the_perfect_film_in_r²SCAN": {"C_Q_MHz": -16.1, "η": 0.64}, "C_Q_MHz": {"r²SCAN": -26.1, "LAK": -26.1, "HSE06": -26.7}, "η": {"r²SCAN": 0.35, "LAK": 0.37, "HSE06": 0.36}}], "other_atoms_within_4_Å": {"columns": "the atom (and its neighbours), its distance from the defect in Å, C_Q in MHz in the perfect film in r²SCAN, the same here in r²SCAN, LAK and HSE06, and η here in r²SCAN", "rows": ["Ga 46 (4 O and 1 H, was 4 O) 2.05 -14.3 13.5 13.5 13.9 0.99", "O 120 (Ga3) 2.40 5.95 5.05 4.70 5.26 0.44", "O 169 (Ga3) 2.47 5.03 5.77 5.46 5.87 0.17", "O 119 (Ga2Zn) 2.48 5.29 5.13 4.73 5.32 0.39", "Ga 24 (5 O) 2.52 -12.0 -12.3 -12.5 -12.8 0.40", "O 127 (Ga3, was Ga2Zn) 2.55 4.52 3.62 3.29 3.79 0.89", "O 160 (Ga3) 2.64 4.96 -4.62 -4.36 -4.77 0.94", "O 76 (Ga3) 2.89 4.18 4.19 3.97 4.33 0.74", "O 103 (Ga2Zn) 2.97 5.07 4.92 4.50 5.16 0.50", "Ga 27 (4 O) 3.01 -9.5 9.5 9.6 9.7 0.84", "O 95 (Ga3) 3.08 5.55 5.91 5.55 6.10 0.14", "Ga 37 (5 O) 3.67 -27.1 -27.3 -27.5 -28.4 0.44", "Ga 30 (5 O) 3.68 -10.2 7.1 7.1 7.3 0.84", "Ga 20 (4 O) 3.84 8.9 8.0 8.2 8.1 0.87", "O 115 (Ga2Zn) 3.89 -4.39 4.80 4.60 4.92 0.62"]}, "run_times": ["r²SCAN ground state, with core levels and field gradients, in VASP, 2 runs (174 to 175 atoms): 599 s each on 16 vCPUs (AMD EPYC, Intel Xeon).", "LAK ground state, with core levels and field gradients, in VASP (175 atoms): 641 s on 16 vCPUs (AMD EPYC).", "HSE06 ground state, with core levels and field gradients, in VASP (175 atoms): 3,660 s on 16 vCPUs (Intel Xeon)."]}